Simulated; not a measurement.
{"formula": "Rh2MnAl", "space_group": "Fm-3m", "property": "vacancy", "of": {"defect": "Al vacancy", "charge": 0}, "method": {"name": "r²SCAN supercell, relaxed in a fixed cell", "program": "dft", "known_error": "In 25 pure metals the vacancy's energy was 0.3 eV from the measured one on average and up to 1.1 eV off; no alloy or metallic compound was checked, and of magnetic compounds only two oxides, whose O vacancies were 0.3 and 0.9 eV too high."}, "notes": ["It is in an antiferromagnetic supercell of 56 atoms that repeats every 9.5 Å.", "In the compound the chemical potential of Al is at most its element's, and wherever it is lower, the vacancy costs less by as much.", "The remaining notes are on the crystal's structure and ground state.", "r²SCAN can give a metal moments that are too large, or that the real one lacks, and can choose the wrong order."], "structure": {"cell": {"a": 6.013}, "sites": [["Rh", "8c", 0.25, 0.25, 0.25], ["Mn", "4a", 0, 0, 0], ["Al", "4b", 0.5, 0.5, 0.5]], "relaxed_in": "r²SCAN", "starting_structure": "a calculated one from the Materials Project"}, "values": {"formation_energy_with_its_atom_put_in_its_element_eV": 4.42, "the_same_with_no_atom_moved_eV": 4.52, "element_as": "fcc Al (space group Fm-3m)", "change_of_net_moment_muB": 0.0}, "ground_state": {"method": "r²SCAN", "program": "dft", "energy_above_hull_meV_per_atom": 0, "magnetic_order": "antiferromagnetic"}, "notes_on_the_results": {"notes": ["Relaxing moves the nearest atoms: 8 Rh by 0.03 Å inwards; 6 Mn by 0.03 Å inwards.", "A learned potential (PET-OMat) gave DFT its first guess, and found no other low minimum by pushing the atoms around this vacancy."]}, "run_times": {"this_property": ["The learned potential PET-OMat, relaxations of a supercell with a vacancy (55 atoms, 1 defect position): 28 s on 16 vCPUs (AMD EPYC).", "r²SCAN relaxation in a fixed cell, 2 runs (3×3×3 k-mesh, spin-polarised, 4 steps): 50 s (55 atoms) and 66 s (56 atoms) on 16 vCPUs (AMD EPYC).", "r²SCAN single point, 3 runs (spin-polarised): from 12 s (8 atoms, 1,225 k-points) to 2.6 min (55 atoms, 175 k-points) on 16 vCPUs (AMD EPYC), summing to 3.5 min.", "r²SCAN single point (8 atoms, 189 k-points, spin-polarised): 12 s on 4 vCPUs (AMD EPYC).", "Together these used 95 vCPU-minutes.", "Its runs, timed or not, include those on the perfect crystal, but not any shared ones behind its element's energy."]}}